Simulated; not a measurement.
{"formula": "CdS", "space_group": "P6_3mc", "property": "surface energy and band edges", "of": {"face": "(2 1 -3 0)", "termination": "half a plane of CdS, with CdS at 0.45 Å beneath it as cut"}, "method": {"name": "r²SCAN+rVV10 on a slab, with HSE06 for the band edges that are marked so", "program": "dft", "known_error": "In our tests on ten faces, ionisation energies were on average 0.4 eV off in HSE06 and 0.8 in r²SCAN, and up to 1.1 and 1.7 too low (MgO), and seven faces' affinities 0.3 and 0.4 eV off on average, and up to 0.9 and 1.2; the surface energy is untested."}, "notes": ["The band edges are the crystal's own, and leave out the face's states in the gap.", "The cut leaves half of one plane on each side, and a face that ends in a whole plane can have very different values.", "The cut breaks 8.1 Cd–S (2.53 Å) bonds per nm², for the two new faces together.", "The slab is bare and stoichiometric. A learned potential (PET-OMat) chose its cut and starting positions, from which r²SCAN+rVV10 relaxed it, with its middle held. A reconstruction may have been missed.", "The remaining notes are on the crystal's structure and ground state.", "A crystal with this formula and space group has been made, but this one began from another, predicted structure, and needn't have the same arrangement of atoms.", "The gap in r²SCAN+rVV10 is typically 20 to 30% too narrow, by our tests."], "values": {"surface_energy_J_per_m2": 0.63, "ionisation_energy_eV": 6.34, "electron_affinity_eV": 4.8, "ionisation_energy_hse06_eV": 6.7, "electron_affinity_hse06_eV": 4.53, "gap_at_face_eV": 1.33, "filled_surface_states_above_valence_top_eV": 0.22, "tensile_surface_stress_averaged_over_directions_N_per_m": 0.1, "outer_atoms_move_out_from_slab_middle_A": {"Cd": -0.62, "S": 0.08}}, "measured": ["Measured on CdS (wurtzite, P63mc): electron affinity 4.73 eV.", "Measured on CdS (phase not stated): ionisation energy 7.26 eV (photothreshold)."], "structure": {"cell": {"a": 4.139, "c": 20.245}, "sites": [["Cd", "2a", 0, 0, 0], ["Cd", "2b", "1/3", "2/3", 0.1665], ["Cd", "2b", "1/3", "2/3", 0.8332], ["S", "2a", 0, 0, 0.1252], ["S", "2b", "1/3", "2/3", 0.2917], ["S", "2b", "1/3", "2/3", 0.9584]], "relaxed_in": "r²SCAN+rVV10", "starting_structure": "a calculated one from the Alexandria database", "slab": {"atoms": 144, "thickness_A": 16.3, "surface_cell": {"a": 10.95, "b": 20.24, "gamma": 90.0}}}, "ground_state": {"method": "r²SCAN+rVV10", "program": "dft", "energy_above_hull_meV_per_atom": 0, "magnetic_order": "none"}, "notes_on_the_results": {"notes": ["Another cut of this face gives 0.68 J/m²."]}, "run_times": {"this_property": ["The learned potential PET-OMat, first guess at the structure, which DFT may not use (12 atoms): 9 s on 4 vCPUs (AMD EPYC).", "The learned potential PET-OMat, screening and relaxations of candidate slabs, 3 runs (at most 128 atoms): from 89 s (1 face) to 5.2 min (13 faces) on 16 vCPUs (AMD EPYC), summing to 10 min.", "r²SCAN+rVV10 relaxation in a fixed cell, 11 runs (cell with vacuum): from 29 s (36 atoms, 4 k-points, 5 steps) to 2.4 min (144 atoms, 2 k-points, 5 steps) on 16 vCPUs (AMD EPYC), summing to 14 min.", "r²SCAN+rVV10 single point, 15 runs: from 19 s (12 atoms, 150 k-points) to 3.0 min (144 atoms, 6 k-points, cell with vacuum) on 16 vCPUs (AMD EPYC), summing to 15 min.", "r²SCAN+rVV10 single point, 5 runs: from 13 s (12 atoms, 36 k-points) to 62 s (36 atoms, 4 k-points, cell with vacuum) on 4 vCPUs (AMD EPYC), summing to 3.1 min.", "r²SCAN+rVV10 single point with band energies, 5 runs (cell with vacuum): from 2.2 min (60 atoms, 14 k-points, bands at 15 k-points) to 7.3 min (144 atoms, 6 k-points, bands at 9 k-points) on 16 vCPUs (AMD EPYC), summing to 21 min.", "r²SCAN+rVV10 single point with band energies, 2 runs (12 atoms, bands at 1 k-point): 11 s (25 k-points) and 17 s (72 k-points) on 4 vCPUs (AMD EPYC).", "HSE06 single point (12 atoms, 72 k-points): 38 s on 16 vCPUs (AMD EPYC).", "HSE06 single point, 5 runs (cell with vacuum): from 1.9 min (36 atoms, 4 k-points) to 7.1 min (96 atoms, 2 k-points) on 16 vCPUs, summing to 21 min.", "Together these used 22 vCPU-hours.", "These runs were for 5 cuts of its faces together."]}}